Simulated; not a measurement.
{"formula": "Pd8Ga2Sn", "space_group": "C2/m", "property": "Mössbauer parameters", "of": {"nucleus": "119Sn"}, "method": {"name": "r²SCAN", "program": "dft", "known_error": "In our tests its isomer shifts missed 27 measured ones by 0.12 mm/s on average, and its splittings were typically a quarter off, and too large for tin(II)."}, "notes": ["The parameters are for atoms at rest. Velocities are for the γ ray of 23.87 keV. The splitting has the sign of eQVzz, for the excited level's tabulated quadrupole moment Q of −132 mb (Stone, IAEA, INDC(NDS)-0833, 2021).", "The isomer shift is against CaSnO₃ or SnO₂, from the density at the nucleus by a straight line that is fitted to the measured shifts of 27 sites. How well it ranks similar crystals hasn't been tested.", "Spin–orbit coupling is left out, which can move the gradients at and beside Sn. In our tests it moved some heavy elements' by next to nothing, and Bi's in Bi₂Se₃ by over half."], "values": {"sites": {"Sn": {"isomer_shift_mm_per_s": 1.55, "quadrupole_splitting_mm_per_s": 0.86, "Vzz_1e21_V_per_m2": -10.4, "asymmetry": 0.01, "Vzz_axis": "at 28° to its shortest bond (to Pd)"}}}, "structure": {"cell": {"a": 14.013, "b": 4.062, "c": 6.293, "beta": 109.72}, "sites": [["Pd", "4i", 0.0999, 0, 0.4728], ["Pd", "4i", 0.1768, 0, 0.936], ["Pd", "4i", 0.3314, 0, 0.751], ["Pd", "4i", 0.4642, 0, 0.2589], ["Ga", "4i", 0.2948, 0, 0.3306], ["Sn", "2a", 0, 0, 0]], "relaxed_in": "r²SCAN", "starting_structure": "a calculated one from the Alexandria database"}, "ground_state": {"method": "r²SCAN", "program": "dft", "energy_above_hull_meV_per_atom": 35, "magnetic_order": "none"}, "notes_on_the_results": {"notes": ["By Löwdin's projections, Sn's valence shell holds 1.34 s and 2.61 p electrons, of which the p orbital along the axis of Vzz holds 0.92 electrons, and the two across it 0.85 each on average. These counts move charge from anions to cations, so they compare only between sites with like neighbours, and to about 0.03 electron. In our tests an imbalance of under 0.2 electron followed the gradient poorly. In a few test crystals an s electron was worth about +3.6 mm/s of shift, and a p electron −0.4."]}, "run_times": {"this_property": ["r²SCAN single point with electric field gradients, 2 runs (11 atoms): 18 s (560 k-points) and 42 s (1,250 k-points) on 16 vCPUs (Intel Xeon).", "r²SCAN single point (11 atoms, 560 k-points): 41 s on 16 vCPUs (Intel Xeon).", "Together these used 27 vCPU-minutes."]}}